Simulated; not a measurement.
{"material": "amorphous Mo₇₂Ti₁₆Si₁₂", "nominal_atomic_percent": {"Mo": 72.0, "Si": 12.0, "Ti": 16.0}, "how_its_cells_were_made": "The learned potential PET-MAD-S 1.6 cooled 6 melts of about 100 atoms (starting temperature 2500 K) at 27 to 84 K/ps, with its pressure corrected to DFT's, to 45% of their starting temperature, and then to 300 K in a few ps. VASP, in r²SCAN at one k-point, without spin, then relaxed each glass's atoms and volume at 0 K. So fast a quench leaves more disorder than a real glass has, and the composition may really crystallise or unmix.", "cell": "Number 3 of 6. One cell's values scatter about the glass's.", "atoms_in_the_cell": {"Mo": 72, "Si": 12, "Ti": 16}, "structure": {"method": "A learned potential's quench, relaxed in r²SCAN by VASP.", "cubic_cell_side_angstrom": 11.629, "positions_angstrom": {"Mo": [[1.92, 4.95, 4.06], [3.13, 10.89, 0.27], [11.09, 8.99, 9.22], [7.15, 4.33, 8.84], [1.65, 8.17, 10.68], [6.34, 8.59, 2.76], [7.01, 8.71, 11.38], [3.37, 4.43, 1.54], [0.14, 4.09, 8.4], [4.52, 10.48, 7.88], [1.18, 1.04, 11.29], [10.0, 5.16, 0.81], [6.52, 6.53, 4.13], [0.02, 2.42, 4.0], [4.9, 4.19, 3.58], [1.33, 0.24, 2.33], [11.29, 11.32, 5.0], [2.68, 9.98, 6.15], [1.84, 8.25, 7.83], [6.6, 8.75, 8.27], [8.04, 2.95, 11.47], [4.17, 7.43, 7.34], [1.94, 10.75, 9.44], [4.52, 1.07, 3.0], [6.02, 3.44, 1.43], [11.17, 7.77, 0.57], [10.92, 9.81, 2.39], [8.31, 10.32, 2.05], [1.27, 6.06, 1.57], [8.24, 0.3, 5.33], [2.17, 7.51, 4.77], [2.1, 3.67, 10.76], [9.79, 0.66, 3.36], [7.83, 4.58, 2.82], [3.73, 1.24, 9.76], [0.6, 11.06, 7.3], [3.4, 6.46, 11.57], [9.31, 7.57, 7.11], [9.6, 9.53, 11.55], [5.9, 10.86, 10.06], [1.11, 2.49, 6.17], [2.31, 0.48, 4.76], [8.04, 0.16, 11.1], [5.33, 2.18, 7.54], [9.28, 9.24, 4.34], [5.77, 6.19, 1.35], [1.98, 8.66, 1.81], [11.45, 6.55, 8.33], [6.51, 2.15, 4.43], [9.25, 2.29, 9.11], [5.81, 10.74, 1.32], [9.01, 3.17, 4.66], [6.74, 6.56, 7.06], [9.61, 10.23, 7.09], [5.54, 1.28, 0.13], [0.37, 5.63, 10.77], [8.94, 6.27, 4.85], [2.21, 5.39, 6.72], [11.44, 7.39, 3.54], [4.5, 8.63, 0.64], [10.32, 0.57, 0.8], [10.74, 4.95, 3.19], [3.91, 6.93, 2.9], [0.84, 1.68, 8.8], [11.54, 8.54, 6.04], [7.3, 9.25, 5.8], [10.23, 1.49, 6.84], [3.27, 2.0, 0.94], [5.63, 6.58, 9.8], [3.77, 10.09, 3.24], [2.86, 3.3, 8.27], [3.76, 3.02, 5.65]], "Si": [[6.67, 1.84, 9.59], [9.72, 2.89, 1.93], [9.54, 4.74, 9.91], [0.49, 10.27, 0.1], [8.49, 9.88, 9.38], [6.41, 10.93, 3.81], [7.85, 2.5, 6.88], [1.29, 9.75, 3.97], [4.81, 4.87, 7.81], [4.28, 5.9, 5.31], [2.95, 0.84, 7.29], [2.51, 2.6, 3.37]], "Ti": [[7.46, 0.05, 7.81], [5.0, 0.13, 5.72], [2.72, 5.92, 9.17], [8.72, 7.21, 9.65], [0.75, 3.24, 1.57], [6.58, 4.4, 5.75], [4.93, 3.89, 10.35], [8.83, 7.41, 1.95], [3.99, 8.71, 9.69], [11.28, 5.0, 5.68], [10.94, 2.88, 10.96], [4.87, 8.65, 5.14], [9.15, 4.78, 7.28], [7.49, 1.32, 2.14], [7.53, 5.55, 11.47], [10.56, 11.6, 9.62]]}}, "density": {"method": "The volume that VASP's r²SCAN gave after the learned potential's quench.", "known_error": "Against 31 measured amorphous metals it was 3% high on average, and its root-mean-square error in a change was 9%.", "g_per_cm3": 8.46}, "resistivity": {"method": "Calculated by the Kubo–Greenwood formula, in r²SCAN without spin, by our plane-wave PAW DFT code, at 500 eV on a shifted 3×3×3 mesh. The formula's delta function is broadened to a half-width of 0.1 eV at 1/e of its height. The conductivity is averaged over the axes. The structure is VASP's relaxed one, with no thermal motion, so the temperature enters only by the Fermi function. Spin–orbit coupling, localisation beyond the cell, and a real sample's impurities, voids and surfaces are left out.", "known_error": "It narrowly missed our bar on 93 measured amorphous metals with under 40% of Mn, Fe and Co. It was about 10% low on average, and the root-mean-square error of the logarithm was 26% (32% among films), against 53% for one constant. By a split made afterwards, the 71 that are based on transition metals give 21% against 28%, with 83% of clearly different pairs in the right order, where our bar is 85%. All ten that measure over 300 µΩ cm came out at 0.4 to 0.7 of that. Only one of the 93 held nitrogen, and none was a boride or phosphide of an early transition metal.", "at_300_k_microohm_cm": 131.0, "at_other_broadenings_microohm_cm": {"0.05 eV": 134.0, "0.2 eV": 129.0, "0.4 eV": 124.0}, "notes_on_the_results": {"cautions": ["Among the checked alloys that were calculated at 100 to 200 µΩ cm, one constant did as well as this method (22%), so a small difference from another such alloy may not be real."]}}, "density_of_states": {"method": "Our sums over the same levels, in r²SCAN without spin, by our plane-wave PAW DFT code, each broadened by exp(−x²/s²) with s = 0.15 eV, and counting both spins.", "known_error": "It wasn't checked against measurements. A measured Sommerfeld coefficient is larger than the bare one, by the electrons' coupling to vibrations and spins.", "at_the_fermi_level_per_ev_and_atom": 0.75}, "run_times": ["r²SCAN ground state and Kubo–Greenwood sums in our DFT code (100 atoms): 296 s on 16 vCPUs (AMD EPYC)."]}